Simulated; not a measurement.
{"formula": "Fe5O4F8", "space_group": "Cmmm", "property": "dielectric response", "method": {"name": "r²SCAN+U (U = 2.5 eV on Fe) finite displacements for the vibrations and the Born charges, by forces and Berry phases, and HSE06 perturbation theory for the electronic permittivity, at 0 K, in its magnetic order", "program": "dft", "known_error": "In our tests of this method on magnetic insulators in which HSE06 gave a value, most of them with a U, the electronic permittivity was typically 5% from the measured one (12 crystals, whose mean errors reached 10%), and the static one typically 7% (15, many measured at room temperature, whose mean errors reached 21%)."}, "notes": ["Perturbation theory here doesn't take r²SCAN with spin, so the electronic permittivity is HSE06's, on the same structure.", "The indices and the reflectance, at normal incidence, hold well below the gap and above the vibrations, and the polarisability is by Clausius and Mossotti's relation. A single permittivity is a mean over directions, and the single index and the reflectance follow from the mean electronic permittivity. The principal indices are listed lowest first, and the birefringence is their spread.", "Tensors have x along a and y in the plane of a and b, and a Born tensor is that of the atom at its site's listed position, with a row for each direction of the field. An element's sites are numbered in the structure's order.", "The listed frequencies are harmonic, at Γ and transverse, with each degenerate set given once. Stability away from Γ wasn't calculated.", "The remaining notes are on the crystal's structure and ground state.", "In our tests on five chlorides and bromides, the gap in r²SCAN with a U was up to 1.5 eV too narrow. We have tested no fluoride, whose gap may be several eV too narrow.", "r²SCAN+U can choose the wrong magnetic order, or give one to a crystal that really has none."], "caution": "Some of these results are doubtful; see the notes after them.", "values": {"static_permittivity": 12.5, "electronic_permittivity": 4.01, "ionic_permittivity": 8.49, "refractive_index": 2.0, "principal_refractive_indices": [1.753, 2.007, 2.223], "birefringence": 0.47, "reflectance_below_the_gap": 0.112, "electronic_polarisability_Å3_per_formula_unit": 23.0, "static_permittivity_tensor": [[14.9, 0, 0], [0, 11.2, 0], [0, 0, 11.4]], "electronic_permittivity_tensor": [[4.94, 0, 0], [0, 3.07, 0], [0, 0, 4.03]], "born_charges_e": [{"site": "Fe1", "mean": 3.35, "tensor": [[4.31, 0, 0], [0, 3.11, 0], [0, 0, 2.65]]}, {"site": "Fe2", "mean": 3.86, "tensor": [[2.26, 0, 0], [0, 3.58, 0], [0, 0, 5.73]]}, {"site": "Fe3", "mean": 3.92, "tensor": [[5.74, 0, 0], [0, 3.55, 0], [0, 0, 2.47]]}, {"site": "O", "mean": -1.98, "tensor": [[-3.4, 0, -0.9], [0, -0.9, 0], [-0.65, 0, -1.66]]}, {"site": "F1", "mean": -1.59, "tensor": [[-0.93, 0, 0], [0, -0.63, 0], [0, 0, -3.22]]}, {"site": "F2", "mean": -1.23, "tensor": [[-0.88, 0, 0], [0, -1.94, 0], [0, 0, -0.86]]}, {"site": "F3", "mean": -1.33, "tensor": [[-0.78, 0, 0], [0, -2.15, 0.54], [0, 0.41, -1.06]]}], "infrared_active_frequencies_cm-1": [162, 163, 165, 184, 197, 233, 240, 247, 296, 324, 337, 353, 363, 372, 391, 411, 472, 473, 482, 569, 588, 723], "permittivity_that_each_adds": [0.24, 0.1, 0.21, 1.05, 0.01, 0.15, 0.77, 1.82, 0.31, 0.54, 0.31, 0.07, 0.43, 0.03, 1.05, 0.0, 0.02, 0.44, 0.02, 0.06, 0.84, 0.02], "other_optical_frequencies_cm-1": [82, 92, 106, 155, 161, 176, 182, 205, 232, 265, 287, 305, 312, 317, 335, 346, 347, 347, 396, 443, 460, 473, 504, 545, 608, 714], "highest_polar_longitudinal_frequency_cm-1": 749}, "structure": {"cell": {"a": 6.369, "b": 6.869, "c": 8.789}, "sites": [["Fe", "2a", 0, 0, 0], ["Fe", "4k", 0, 0, 0.327], ["Fe", "4l", 0, 0.5, 0.1804], ["O", "8o", 0.1958, 0, 0.156], ["F", "4h", 0.194, 0, 0.5], ["F", "4i", 0, 0.3091, 0], ["F", "8n", 0, 0.2889, 0.322]], "relaxed_in": "r²SCAN+U (U = 2.5 eV on Fe)", "starting_structure": "a calculated one from the Materials Project"}, "ground_state": {"method": "r²SCAN+U", "program": "dft", "energy_above_hull_meV_per_atom": 63, "magnetic_order": "ferrimagnetic", "kind_of_order_is_decided_in_this_method": false}, "notes_on_the_results": {"notes": ["Of the 8.49 that the ions add to the mean permittivity, 1.82 comes from the vibration at 247 cm⁻¹ (kinetic energy 38% F, 32% Fe and 30% O), 1.05 from that at 391 cm⁻¹ (63% F, 23% Fe and 14% O) and 1.05 from that at 184 cm⁻¹ (85% F and 15% Fe). The lowest vibration that adds 0.1 or more is at 162 cm⁻¹ (76% Fe and 21% F), and adds 0.24. The polar vibrations' mean frequency, weighted by what each adds and taken over inverse squares, is 261 cm⁻¹.", "The lowest optical vibration's kinetic energy is 80% F and 20% O, and the highest one's 79% O and 14% Fe.", "Where the gap without exact exchange is narrow or closed, as it is here, HSE06's electronic permittivity can be far off.", "The structure's symmetry forbids piezoelectricity.", "For comparison, the crystal was relaxed again and calculated wholly in PBEsol, with a U of 3.5 eV on Fe. Its volume there is 0.1% larger. Its gap on the k-mesh is then 0.91 eV. That gives a mean electronic permittivity of 5.65 and a static one of 15.5, with the lowest vibration at 81 cm⁻¹. That relaxation, and any run in PBEsol with phonons or Berry phases, count in this record's times, but not in its values.", "The remaining notes are on the crystal's structure and ground state.", "Learned potentials relaxed some other structures of this formula and put them higher, and DFT didn't calculate them, so one may still be lower.", "The magnetic order is undecided, since the lowest states are too close to rank with confidence.", "The gap depends on the order: in r²SCAN+U and on the same k-points, another state, with opposed spins and no net moment, has a gap that is 0.10 eV wider."]}, "run_times": {"this_property": ["r²SCAN+U finite-difference Γ-point phonons with their ground state (17 atoms, 144 k-points, spin-polarised): 11 min on 16 vCPUs (Intel Xeon).", "r²SCAN+U single point with Berry-phase polarisation, 23 runs (17 atoms, 320 k-points, spin-polarised): 24 s to 1.8 min each on 16 vCPUs (Intel Xeon), summing to 22 min.", "HSE06 single point (17 atoms, 48 k-points, spin-polarised): 4.4 min on 16 vCPUs (Intel Xeon).", "HSE06 DFPT permittivity and Born charges with their ground state (17 atoms, 48 k-points, further k-points of its own for the field's response, spin-polarised): 8.0 min on 32 vCPUs (Intel Xeon).", "PBEsol+U single point, 6 runs (17 atoms, spin-polarised): from 12 s (32 k-points, light settings) to 41 s (256 k-points) on 4 vCPUs (Intel Xeon), summing to 2.1 min.", "PBEsol+U search for the lowest filling of the orbitals, 2 runs (17 atoms, 16 k-points, spin-polarised, light settings): 15 s each on 4 vCPUs (Intel Xeon).", "PBEsol+U relaxation (17 atoms, 108 k-points, spin-polarised, 5 steps): 19 s on 16 vCPUs (Intel Xeon).", "PBEsol+U single point with band energies, 2 runs (17 atoms, 192 k-points, spin-polarised): 11 s (bands at 44 k-points) and 37 s (bands at 142 k-points) on 16 vCPUs (Intel Xeon).", "PBEsol+U single point with band energies (17 atoms, 192 k-points, bands at 11 k-points, spin-polarised): 33 s on 4 vCPUs (Intel Xeon).", "PBEsol+U DFPT Γ-point phonons, permittivity and Born charges with their ground state (17 atoms, 144 k-points, further k-points of its own for the field's response, spin-polarised): 4.5 min on 16 vCPUs (Intel Xeon).", "Together these used 16 vCPU-hours."]}}